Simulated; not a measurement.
{"material": "amorphous Ge₁₁Se₈₁Te₈", "nominal_atomic_percent": {"Ge": 11.0, "Se": 81.0, "Te": 8.0}, "how_its_cells_were_made": "A learned potential (a NEP) cooled 6 melts of about 100 atoms (starting temperature 1200 K) at 0.7 K/ps, under 0.3 GPa, and another, PET-MAD, annealed them. VASP, in r²SCAN+rVV10 without spin, then relaxed each glass's atoms and volume at 0 K. The melts were cooled under a load, which was chosen to bring six trial glasses near their measured densities. So fast a quench leaves more disorder than a real glass has, and the composition may really crystallise or unmix.", "cell": "Number 1 of 6. One cell's values scatter about the glass's.", "atoms_in_the_cell": {"Ge": 11, "Se": 81, "Te": 8}, "structure": {"method": "A learned potential's quench, last relaxed in r²SCAN+rVV10 by our DFT code.", "cubic_cell_side_angstrom": 14.597, "positions_angstrom": {"Ge": [[0.51, 10.6, 1.68], [4.98, 7.82, 12.95], [13.57, 5.59, 2.01], [12.84, 12.1, 3.09], [4.95, 10.32, 6.17], [3.52, 14.44, 12.26], [8.19, 1.8, 1.71], [11.16, 3.32, 10.37], [9.63, 7.14, 5.18], [5.72, 13.67, 4.88], [6.17, 13.41, 7.81]], "Se": [[11.14, 10.88, 4.28], [2.88, 2.03, 3.83], [13.4, 12.42, 7.5], [14.58, 7.41, 3.16], [3.42, 3.27, 13.58], [9.15, 4.82, 5.4], [11.95, 7.69, 5.37], [2.22, 8.14, 5.5], [2.7, 9.98, 6.91], [8.26, 10.64, 1.71], [0.04, 14.53, 4.99], [10.59, 0.99, 8.0], [10.07, 8.39, 8.56], [2.08, 14.29, 3.97], [4.86, 12.65, 13.06], [12.88, 5.56, 5.64], [11.56, 3.18, 8.03], [4.07, 6.8, 6.05], [5.98, 2.14, 2.57], [5.68, 8.27, 5.14], [9.19, 8.42, 12.78], [1.05, 3.28, 4.35], [0.75, 4.37, 1.06], [8.74, 4.64, 7.71], [6.61, 14.37, 9.93], [5.53, 3.23, 7.13], [11.39, 5.59, 10.98], [8.86, 13.64, 10.06], [7.3, 4.95, 0.8], [13.6, 8.78, 8.5], [8.46, 1.15, 14.04], [7.75, 13.93, 6.09], [1.94, 3.79, 11.85], [12.79, 1.73, 11.17], [6.49, 5.32, 7.76], [11.26, 9.01, 11.87], [5.54, 9.46, 11.3], [1.3, 14.38, 13.06], [4.3, 6.67, 1.59], [8.12, 12.58, 0.34], [12.49, 0.03, 14.4], [0.66, 3.02, 6.68], [13.75, 5.76, 10.69], [5.22, 8.63, 0.6], [6.01, 5.67, 2.78], [6.25, 5.89, 12.41], [8.86, 2.84, 10.76], [8.91, 11.46, 3.8], [11.73, 11.9, 9.21], [8.38, 8.29, 6.92], [2.11, 4.49, 7.8], [12.35, 4.38, 3.67], [10.13, 1.77, 4.52], [11.8, 6.11, 0.43], [13.04, 14.48, 3.23], [8.95, 7.56, 2.91], [3.83, 3.12, 8.67], [10.15, 10.77, 8.01], [9.14, 3.98, 1.91], [11.42, 0.36, 5.92], [0.18, 13.79, 8.71], [1.75, 13.94, 0.74], [1.11, 8.3, 1.29], [0.18, 11.04, 3.99], [9.84, 12.19, 13.36], [13.98, 6.46, 8.46], [11.45, 0.1, 12.27], [2.44, 11.69, 0.81], [5.29, 11.46, 4.13], [3.25, 14.56, 9.9], [12.99, 11.32, 0.84], [2.07, 12.49, 9.63], [9.33, 0.14, 2.95], [4.24, 14.22, 6.67], [8.81, 11.64, 11.32], [2.63, 7.39, 12.91], [3.74, 10.87, 11.95], [12.1, 2.22, 0.53], [4.96, 1.69, 12.79], [6.06, 11.04, 8.15], [5.34, 14.49, 2.68]], "Te": [[2.51, 6.07, 10.78], [13.92, 3.4, 13.74], [13.36, 8.37, 13.37], [9.13, 3.51, 13.21], [14.37, 10.59, 12.14], [0.99, 9.55, 9.88], [7.91, 7.13, 10.89], [11.07, 8.25, 1.66]]}}, "density": {"method": "The volume that VASP's r²SCAN+rVV10 gave after the learned potential's quench.", "known_error": "It was about 4% under the measured density in 32 chalcogenide glasses and films.", "g_per_cm3": 4.39}, "thermal_conductivity": {"method": "Calculated by the harmonic theory of Allen and Feldman, in r²SCAN+rVV10 without spin, by our plane-wave PAW DFT code. That relaxed the cell's atoms again at its volume, to 0.003 eV/Å, and found its force constants by perturbation theory, at 300 eV and Γ. They were interpolated to 4×4×4 wavevectors, with the long-ranged forces of the Born charges. A mode's diffusivity sums its couplings to the others by the heat flux, and we gave that sum's delta function a Gaussian's standard deviation of 0.35 meV, which is four spacings of the lower half of the modes. The modes have Bose–Einstein statistics, and the structure is frozen at every temperature. Anharmonicity, the long free paths of sound waves, any electrons' heat and a film's interfaces are left out.", "known_error": "It usually reads low, and it failed its check on changes. For about 35 chalcogenide glasses and films at room temperature, it gave a median of about 0.75 of the measured value, and 0.6 to 1.15 for eight in ten. Most bulk selenides read about 0.7, as did Ge₂Sb₂Te₅, the best-measured film, while one laboratory's films and two Te-rich glasses mostly read high. It followed the changes among bulk Ge–Ga–Se glasses, but among like tellurides it did worse than assuming none. Other temperatures are unchecked, and many such glasses soften or crystallise below 600 K.", "at_300_k_w_per_m_k": 0.132, "along_x_y_and_z_at_300_k_w_per_m_k": [0.129, 0.135, 0.132], "by_temperature_w_per_m_k": {"100 K": 0.123, "150 K": 0.128, "200 K": 0.13, "250 K": 0.131, "300 K": 0.132, "400 K": 0.133, "500 K": 0.133, "600 K": 0.133}}, "dielectric_response": {"method": "Perturbation theory in r²SCAN+rVV10 by our DFT code, on one shifted k-point, with the ions' part from the harmonic modes at Γ. One soft mode can dominate that part in a cell.", "known_error": "These weren't checked against measurements, and defect levels in a quenched cell's gap can inflate them. In 99 chalcogenide cells the electronic constant was a median 6% above that of a method in VASP, and the static one 9%. In this cell, the program warned that the k-points may be too few for this response.", "electronic_dielectric_constant": 7.62, "static_dielectric_constant": 9.96, "mean_born_charges_e": {"Ge": 2.37, "Se": -0.38, "Te": 0.56}}, "run_times": ["r²SCAN+rVV10 relaxation, perturbation theory with a field and Allen–Feldman sums in our DFT code (100 atoms): 1,215 s on 16 vCPUs (AMD EPYC)."]}